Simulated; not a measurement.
{"formula": "Ba2In2O5", "space_group": "Ima2", "property": "point defect", "of": {"defect": "F on O's site", "site": ["O", "8c", 0.0081, 0.7459, 0.2488]}, "method": {"name": "r²SCAN supercell at one k-point, searched from several starting structures in PBEsol, relaxed in VASP, given its energies by single points in our DFT code, corrected for its size, and set against HSE06's band edges", "program": "VASP 6.6.1 for the supercells' structures, with our DFT code for their energies, our DFT code for the band edges and the permittivity, and pydefect 0.10.1 for the correction", "known_error": "Twenty donors' levels were 0.15 eV from measured ones on average, but the seven deeper than 0.1 eV were 0.4 off and the worst 1.4; formation energies were 0.5 eV off for Schottky and Frenkel pairs, nearly all in halides, and a like calculation of neutral oxygen vacancies was 0.8 eV off. All those tests but the oxygen vacancies' had VASP's energies for the supercells, and not our DFT code's. The cells weren't relaxed again in our DFT code, which would usually change the energies only slightly."}, "notes": ["Charges from +1 to −1 were calculated, in a supercell of 90 atoms whose images lie 12.6 Å apart. There, at one mean-value k-point, away from Γ, VASP relaxed nine defect structures with PBEsol, and then, with r²SCAN, the best at each charge that the defect held. A relaxation stops, often at its first step in the second functional, once it is predicted to gain under 4 meV more in the first or 8 meV in the second, and that gain is counted. One that runs out of steps may have up to 50 meV left. The size correction (after Kumagai and Oba) uses a static permittivity of 13.0 to 16.7 by axis. Of three sites it is on the one that is lowest at a charge of +1, by 0.23 and 0.65 eV in PBEsol. Its other charges were started only there, and on another site its levels may differ.", "Only the nearest neighbours are listed, so longer bonds may be left out.", "The remaining notes are on the crystal's structure and ground state.", "The gap of an oxide of Zn, Cd, In or tetravalent Sn in r²SCAN is often half the real one."], "caution": "Some of these results are doubtful; see the notes after them.", "structure": {"cell": {"a": 16.709, "b": 6.135, "c": 5.983}, "sites": [["Ba", "8c", 0.1089, 0.0153, 0], ["In", "4a", 0, 0, 0.4952], ["In", "4b", 0.25, 0.5633, 0.0263], ["O", "4b", 0.25, 0.6332, 0.3687], ["O", "8c", 0.0081, 0.7459, 0.2488], ["O", "8c", 0.1371, 0.0537, 0.4742]], "relaxed_in": "r²SCAN", "starting_structure": "a calculated one from the Materials Project"}, "values": {"host_band_gap_eV": 2.19, "stable_charges": [1, 0], "further_charges_may_be_stable": true, "transition_levels": [{"charges": "+1/0", "above_valence_band_eV": 2.17, "below_conduction_band_eV": 0.02, "kind": "shallow donor"}], "formation_energy_with_fermi_level_at_valence_band_top_eV": {"+1": -1.28, "0": 0.88}, "formation_energy_with_fermi_level_in_mid_gap_eV": -0.19, "growth_for_these_energies": {"favours_the_defect": "most", "chemical_potentials_from_elements_at_0_K_eV": {"F": -5.15, "O": -3.16}, "in_equilibrium_with": ["solid BaIn₂O₄ from OQMD", "solid BaIn₇ (structure by analogy)", "solid Ba₂InO₃F from the Materials Project"]}}, "ground_state": {"method": "r²SCAN", "program": "our DFT code", "energy_above_hull_meV_per_atom": 1, "magnetic_order": "none"}, "notes_on_the_results": {"notes": ["Aligned by the mean electrostatic potential, HSE06's valence-band top lies 0.57 eV below r²SCAN's, and its conduction-band bottom 0.23 eV above r²SCAN's, whose gap is 1.38 eV with the supercell's settings. Unless it is said below, a deep level stays put while those edges move, so its depth changes by that edge's shift.", "The formation energies and levels are from single points in our DFT code with r²SCAN, at the same k-point, on the structures that VASP relaxed: the perfect cell's and the defect's at a charge of +1. The elements' energies are our DFT code's too, as the chemical potentials are. The structures, the spins, the orbitals that decide which states count and the band masses are VASP's. So are r²SCAN's own gap and band edges above.", "The level (+1/0) is shallow: no deeper state of its electron was found by a search that began in PBEsol, and a hydrogen-like model with a calculated band mass of 0.28 free-electron masses binds it by roughly 0.019 eV.", "At a charge of +1, it has 2 In at 2.26 Å and 4 Ba at 2.83 to 2.93 Å, where O had 2 In at 2.15 Å and 4 Ba at 2.77 to 2.86 Å.", "These energies put the crystal 1 meV per atom above its competing phases of other formulas, which is within the functional's error, so it is taken as level with them, which narrows the chemical potentials' range or fixes them.", "At a charge of −1 the extra electrons spread widely from each of the search's usual starting structures that settled in PBEsol, whose conduction band lies too low. So three distorted starting structures were relaxed again at a k-point where that band lies 0.64 eV higher. None gave a settled structure with those electrons localised in the gap. A DX centre isn't ruled out.", "F₂ and O₂ are taken as no richer than at 1000 K and 1 bar, and all else is at 0 K. With the Fermi level less than 1.28 eV above the valence-band top its energy is below zero, so it would form until it had pushed the Fermi level back.", "The remaining notes are on the crystal's structure and ground state.", "Learned potentials relaxed some other structures of this formula and put them higher, and DFT didn't calculate them, so one may still be lower."]}, "run_times": {"this_property": ["Our DFT code, r²SCAN single point, 3 runs: from 19 s (18 atoms, 32 k-points) to 1.7 min (90 atoms, 1 k-point) on 4 vCPUs (Intel Xeon), summing to 3.0 min.", "Our DFT code, HSE06 single point (18 atoms, 64 k-points): 1.8 min on 16 vCPUs (AMD EPYC).", "Our DFT code, r²SCAN single point with band energies (18 atoms, 64 k-points, bands at 4 k-points): 21 s on 4 vCPUs (AMD EPYC).", "Our DFT code, r²SCAN DFPT Γ-point phonons, permittivity and Born charges with their ground state (18 atoms, 72 k-points, further k-points of its own for the field's response): 2.1 min on 16 vCPUs (Intel Xeon).", "pydefect, finite-size charge corrections, 8 runs: 2 to 4 s each on 4 vCPUs (AMD EPYC), summing to 18 s.", "Its runs, timed or not, include those on the perfect crystal, and any on an element, but not those behind its hull of competing phases."]}}